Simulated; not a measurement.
{"formula": "Cs2Sr2BiSb", "space_group": "P4mm", "property": "relaxed structure and formation energy", "method": {"name": "r²SCAN+rVV10", "program": "dft"}, "notes": ["A learned potential took the relaxation's first steps, and DFT finished it. No distortion of lower symmetry was looked for, except any that an order of spins or orbitals brings, so the crystal may be unstable against one.", "The values with spin–orbit coupling rest on a further run, with no atom moved. All the others leave it out.", "The hull is built from a list of measured and predicted phases of these elements, in the same method. Most of those were relaxed by a learned potential and then loosely by DFT, which in a few left the potential's cell as it was.", "Without spin–orbit coupling, which lowers free atoms of Tl, Pb, Bi and Po, the cohesive energy is too high.", "A label such as Cs1 counts that element's sites, in the structure's order.", "Our list of phases has no other structure of this formula, so none was compared.", "Without spin–orbit coupling, the gap in r²SCAN+rVV10 of a compound of Pb, Bi or Po can be far wider than the real one, as it is in PbTe and Bi₂Te₃.", "With spin–orbit coupling a gap in r²SCAN+rVV10 is usually too narrow, so it needn't be nearer the real one than the gap without."], "structure": {"cell": {"a": 5.705, "c": 8.874}, "sites": [["Cs", "1a", 0, 0, 0], ["Cs", "1b", 0.5, 0.5, 0.2612], ["Sr", "2c", 0.5, 0, 0.6353], ["Bi", "1a", 0, 0, 0.4329], ["Sb", "1b", 0.5, 0.5, 0.8273]], "relaxed_in": "r²SCAN+rVV10", "before_relaxation": {"source": "a calculated one from the Open Quantum Materials Database", "space_group": "P4mm", "cell": {"a": 5.728, "c": 8.973}, "sites": [["Cs", "1a", 0, 0, 0], ["Cs", "1b", 0.5, 0.5, 0.2638], ["Sr", "2c", 0.5, 0, 0.6376], ["Bi", "1a", 0, 0, 0.432], ["Sb", "1b", 0.5, 0.5, 0.8309]]}}, "values": {"formation_energy_eV_per_atom": -0.955, "energy_above_hull_meV_per_atom": 0, "cohesive_energy_eV_per_atom": 2.75, "band_gap_eV": 1.47, "gap_is_direct": false, "least_direct_gap_eV": 1.54, "density_g_per_cm3": 4.44, "volume_Å3_per_atom": 48.14, "magnetic_order": "none", "formation_energy_with_spin_orbit_eV_per_atom": -0.948, "band_gap_with_spin_orbit_eV": 1.18, "least_direct_gap_with_spin_orbit_eV": 1.18, "dimensions_of_bonding": 3, "is_polar": true, "nearest_neighbours_Å": {"Sr–Sb": 3.32, "Sr–Bi": 3.37, "Cs–Bi": 3.84, "Cs–Sb": 3.85}, "neighbours": {"Cs1": "1 Bi at 3.84 Å, 4 Sr at 4.31 Å, 4 Sb at 4.32 Å and 4 Cs at 4.65 Å", "Cs2": "1 Sb at 3.85 Å, 4 Bi at 4.31 Å, 4 Sr at 4.38 Å and 4 Cs at 4.65 Å", "Sr": "2 Sb at 3.32 Å, 2 Bi at 3.37 Å, 4 Sr at 4.03 Å and 4 Cs (2 at 4.31 and 2 at 4.38 Å)", "Bi": "4 Sr at 3.37 Å and 5 Cs (1 at 3.84 and 4 at 4.31 Å) [1 more Cs at 5.03 Å]", "Sb": "4 Sr at 3.32 Å and 5 Cs (1 at 3.85 and 4 at 4.32 Å) [1 more Cs at 5.02 Å]"}, "lowest_mixture_of_other_formulas": [{"formula": "CsSrBi", "space_group": "P4/nmm", "share_of_atoms": 0.5, "formation_energy_eV_per_atom": -0.908, "structure_is_from": "OQMD"}, {"formula": "CsSrSb", "space_group": "P4/nmm", "share_of_atoms": 0.5, "formation_energy_eV_per_atom": -1.003, "structure_is_from": "OQMD"}], "energy_above_that_mixture_meV_per_atom": 0}, "notes_on_the_results": {"notes": ["The formation energy is relative to bcc Cs, fcc Sr (ferromagnetic in r²SCAN+rVV10, unlike the real metal; the moments lower that metal by about 8 meV per Sr atom), rhombohedral Bi and rhombohedral Sb.", "The relaxed crystal is itself among the listed phases, one from OQMD.", "No moments survive from a start with parallel spins.", "The band gap is indirect, from M to Γ. The least direct gap lies at Γ."], "on_the_method": {"known_error": "On compounds with a large volume per atom in our tests, it missed measured formation enthalpies by 0.06 eV per atom and volumes by 1.7% on average. Its competing phases and elements may have used any of our builds. Put on one zero, their energies agreed within 0.13 meV per atom in nine of ten, but about one magnetic run in fifty ended in another state."}}, "run_times": {"relaxation_and_ground_state": ["The learned potential PET-MAD, first guess at the structure, which DFT may not use (6 atoms): 9 s on 4 vCPUs (Intel Xeon).", "r²SCAN+rVV10 single point, 2 runs (6 atoms, 36 k-points): 6 s (spin-polarised) and 12 s on 4 vCPUs.", "r²SCAN+rVV10 relaxation (6 atoms, 36 k-points, 7 steps): 16 s on 4 vCPUs (AMD EPYC).", "r²SCAN+rVV10 relaxation (6 atoms, 150 k-points, 2 steps): 6 s on 16 vCPUs (Intel Xeon).", "r²SCAN+rVV10 single point with band energies, 2 runs (6 atoms, 36 k-points): 13 s (bands at 6 k-points) and 26 s (bands at 44 k-points) on 4 vCPUs (Intel Xeon).", "r²SCAN+rVV10+SOC single point with band energies (6 atoms, 36 k-points, bands at 8 k-points): 31 s on 4 vCPUs (Intel Xeon).", "r²SCAN+rVV10+SOC single point with band energies (6 atoms, 36 k-points, with a search for the band edges over many further k-points): 6 s on 16 vCPUs (AMD EPYC).", "Together these used 11 vCPU-minutes."]}}